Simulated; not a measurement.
{"series": "The resistance of grain boundaries in Ni (fcc): the misorientation of the (310) twin, on other planes through [001]", "what_changes": "the plane's inclination to (310). A member keeps its usual name, which may be another description of the same boundary.", "about": "These values are gathered from the members' own records, and the series may have further members that aren't given here. A pair of members is compared in the methods that have both. The methods disagree on it if two put it in opposite orders, each by more than any stated margin, and it's otherwise too close to tell if one is within that margin. Signs are counted likewise. A percentage is null where the mean size is within the margin. Agreement between methods doesn't show that they're right.", "quantities": [{"quantity": "the specific resistance at 300 K, in fΩ m²", "methods_and_checks": ["The resistance leaves out the perfect crystals' ballistic one. In a magnet each spin's resistance is found alone, and the two are combined in parallel. This method missed its lab check. As a share of what measured polycrystals show for each boundary crossed, which is itself uncertain by up to twofold, the median resistance of clean coincidence boundaries was about 90% in Al, 20% in Cu and 20% in Ni. Against less certain measurements it was about 50% in Au and 80% in Mo. Aluminium's coherent twin resisted 9 times as much as in its one measurement, in each of two programs. Earlier studies by this method missed too, as real boundaries in bulk metals resisted more than the calculated ones."], "members": [{"member": "Σ5 (310)[001] symmetric tilt boundary, at 0.0°"}, {"member": "Σ5 (210)[001] symmetric tilt boundary, at 45.0°"}]}]}